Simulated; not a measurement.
{"formula": "GaAs", "space_group": "F-43m", "property": "a dopant's or impurity's charge states, levels and formation energy", "of": {"defect": "Si on Ga's site"}, "series": ["Guests on Ga's site in GaAs (F-43m)", "Si on Ga's site in different crystals"], "results": {"r²SCAN": {"method": {"name": "r²SCAN supercell at one k-point, searched from several starting structures in PBEsol, corrected for its size, and set against HSE06's band edges, with the energies of the states that are stable or nearly so from a larger supercell of 128 atoms at four k-points", "program": "VASP 6.6.1 for the supercells and the alignment of the band edges, and our DFT code for the host's permittivities, gap in HSE06 and competing phases, with our own scripts for the search, the relaxations and the size correction", "known_error": "As it's run here, 16 levels of single donors were 0.12 eV from measured ones on average, or 39% of their mean depth. It gave no value for 4 more, which may be the harder ones. The tests of the method as it's run here weren't blind: the calculation, and our rules for which values count, were refined after results on those cases had been seen, though nothing was fitted to them. With earlier builds and no larger supercell, a blind test missed our pass mark on 20 donors, whose depths were 0.15 eV from measured ones on average (75% of the mean depth). Formation energies were checked only for 8 interstitial 3d metals in Si, and were 0.43 eV (16%) from measured ones on average, and mostly too low.", "formation_energies": "They are VASP's, all lowered by 0.01 eV, which is our DFT code's difference from it on single points at a charge of +1, each with its own elements. That is because VASP's PAW files here are lighter."}, "values": {"host_band_gap_in_HSE06_eV": 1.36, "stable_charges": [1, 0], "transition_levels": [{"charges": "+1/0", "rests_on": "a hydrogen-like model with r²SCAN's band mass", "above_valence_band_eV": 1.35, "below_conduction_band_eV": 0.01, "kind": "shallow donor"}], "formation_energy_with_fermi_level_at_valence_band_top_eV": {"+1": -0.33, "0": 1.02}, "formation_energy_with_fermi_level_in_mid_gap_eV": 0.35, "growth_for_these_energies": {"favours_the_defect": "most", "chemical_potentials_from_elements_at_0_K_eV": {"Si": -0.16, "Ga": -0.82}, "in_equilibrium_with": ["solid SiAs (structure by analogy)"]}}, "bader_charges": {"method": "Bader's partition of r²SCAN's density in our DFT code, on VASP's structures and spins, in units of e. They are usually much smaller than formal charges.", "by_the_cell's_charge": {"+1": {"guest": 1.14, "atom_that_it_replaces": 0.77, "nearest_neighbours": [{"element": "As", "count": 4, "mean_charge": -0.8, "in_the_perfect_crystal": -0.77}]}}}, "second_code": {"method": "Our DFT code repeated the stable states in r²SCAN as single points on VASP's structures and spins, with its own PAW files and its own energies of the elements. It then searched each for a lower electronic state, with the spin free and the atoms held. The structures, the band edges, any change in a larger supercell and any hydrogen-like estimate are taken from the first calculation, so those aren't checked.", "formation_energy_from_the_elements_in_mid_gap": {"VASP_eV": 1.02, "dft_eV": 1.01, "difference_as_percent": -1.2}, "search_by_charge": {"+1": "It found no state more than 0.05 eV lower."}}}, "HSE06": {"method": {"name": "HSE06 supercell at one k-point, with the atoms relaxed from where r²SCAN left them after a search in PBEsol, and corrected for its size, with r²SCAN's changes of energy in a larger supercell of 128 atoms at four k-points", "program": "Our DFT code, after the semilocal runs in VASP 6.6.1, with our own scripts for the search, the relaxations and the size correction", "known_error": "As it's run here, 19 levels of single donors were 0.10 eV from measured ones on average, or 32% of their mean depth. It gave no value for 1 more, which may be the harder ones. The tests of the method as it's run here weren't blind: the calculation, and our rules for which values count, were refined after results on those cases had been seen, though nothing was fitted to them. With an earlier build of VASP, no larger supercell and the atoms held, a blind test missed our pass mark on 20 donors, whose depths were 0.13 eV from measured ones on average (59% of the mean depth)."}, "values": {"host_band_gap_eV": 1.36, "stable_charges": [1, 0], "transition_levels": [{"charges": "+1/0", "rests_on": "a hydrogen-like model with r²SCAN's band mass", "above_valence_band_eV": 1.36, "below_conduction_band_eV": 0.0, "kind": "shallow donor"}]}}, "DD-RSH-CAM": {"method": {"name": "DD-RSH-CAM supercell at one k-point, with the atoms relaxed from where r²SCAN left them after a search in PBEsol, and corrected for its size, with r²SCAN's changes of energy in a larger supercell of 128 atoms at four k-points", "program": "Our DFT code, after the semilocal runs in VASP 6.6.1, with our own scripts for the search, the relaxations and the size correction", "known_error": "As it's run here, 20 levels of single donors were 0.15 eV from measured ones on average, or 50% of their mean depth, and mostly too deep. The tests of the method as it's run here weren't blind: the calculation, and our rules for which values count, were refined after results on those cases had been seen, though nothing was fitted to them. With an earlier build of VASP, no larger supercell and the atoms held, a blind test missed our pass mark on 17 donors, whose depths were 0.19 eV from measured ones on average (79% of the mean depth)."}, "values": {"host_band_gap_eV": 1.57, "stable_charges": [1, 0], "transition_levels": [{"charges": "+1/0", "rests_on": "a hydrogen-like model with r²SCAN's band mass", "above_valence_band_eV": 1.57, "below_conduction_band_eV": 0.0, "kind": "shallow donor"}]}}}, "formation_energy_from_the_elements_in_mid_gap": {"about": "The guest comes from its element at 0 K, and any atom that it replaces returns to its own, so no compound limits their chemical potentials. The Fermi level is in the middle of HSE06's gap, and each method has its own lowest charge there. The elements have r²SCAN's structures and magnetic orders in each method, but for weak moments and moves worth under 0.05 eV, and any change that r²SCAN found in a larger supercell is added in each. Unless it's noted otherwise, the r²SCAN and rev-vdW-DF2 values are VASP's, shifted by our DFT code's difference from it on single points in r²SCAN. The HSE06 value comes from the same code and supercells as its levels, with no dispersion forces. The rev-vdW-DF2 value comes from single points in VASP on r²SCAN's structures and spins, at each charge within 0.5 eV of the lowest in r²SCAN. HSE06's and rev-vdW-DF2's formation energies haven't been checked against measurements.", "r²SCAN": {"program": "VASP, shifted towards our DFT code", "charge": 1, "energy_eV": 1.01}, "HSE06": {"program": "our DFT code", "charge": 1, "energy_eV": 0.96, "by_charge_with_fermi_level_at_valence_band_top_eV": {"+1": 0.28}}, "rev-vdW-DF2": {"program": "VASP, shifted towards our DFT code", "charge": 1, "energy_eV": 0.84}, "agreement": {"on_the_sign": "they agree", "spread_eV": 0.17, "spread_as_percent_of_the_mean_size": 18}}, "explaining_quantities": {"about": "These are for the first supercell, and the charges that came out stable, except those whose energy is only an estimate. Each functional relaxes from the last one's structure, and stops once it's predicted to gain under 8 meV more (16 in r²SCAN, after its first step), so distances may be a few hundredths of an Å off its own minimum, or still the last one's. One k-point can split bonds that should be equal, by as much as 6% for a soft centre in a narrow gap, and so a splitting of that size doesn't show a real distortion. A guest's move off its site may be false too. Orbitals are Kohn–Sham ones at the supercell's one k-point, which misses the band edges, and count from that functional's own valence-band top with no correction for the cell's charge, so they aren't transition levels. The nearest atoms needn't all be bonded.", "host_band_edges_on_r²SCAN's_structure_with_the_mean_potentials_aligned": {"r²SCAN": {"valence_band_top_eV": 0.0, "conduction_band_bottom_eV": 0.93}, "HSE06": {"valence_band_top_eV": -0.17, "conduction_band_bottom_eV": 1.19}}, "host_static_permittivity_in_r²SCAN_principal_values": [13.6, 13.6, 13.6], "r²SCAN": {"moments_and_shares": "within VASP's atomic spheres", "nearest_atoms_of_the_replaced_atom_Å": {"As": [2.45, 2.45, 2.45, 2.45]}, "by_charge": {"+1": {"no_atom_moved_in_this_functional": true, "nearest_atoms_Å": {"As": [2.4, 2.41, 2.41, 2.41]}, "guest_off_its_site_Å": 0.01, "largest_move_of_a_host_atom_Å": 0.05, "the_cell's_moment_μB": 0, "highest_filled_orbital": {"eV": -0.19, "percent_on_the_guest": 0}, "lowest_empty_orbital": {"eV": 1.6, "percent_on_the_guest": 13}}}}, "HSE06": {"moments_and_shares": "Hirshfeld's and Voronoi's, in our DFT code", "nearest_atoms_of_the_replaced_atom_Å": {"As": [2.45, 2.45, 2.45, 2.45]}, "by_charge": {"+1": {"no_atom_moved_in_this_functional": true, "nearest_atoms_Å": {"As": [2.4, 2.41, 2.41, 2.41]}, "guest_off_its_site_Å": 0.01, "largest_move_of_a_host_atom_Å": 0.05, "the_cell's_moment_μB": 0, "highest_filled_orbital": {"eV": -0.26, "percent_on_the_guest": 1}, "lowest_empty_orbital": {"eV": 2.04, "percent_on_the_guest": 13}}}}, "DD-RSH-CAM": {"moments_and_shares": "Hirshfeld's and Voronoi's, in our DFT code", "nearest_atoms_of_the_replaced_atom_Å": {"As": [2.45, 2.45, 2.45, 2.45]}, "by_charge": {"+1": {"nearest_atoms_Å": {"As": [2.39, 2.39, 2.39, 2.39]}, "guest_off_its_site_Å": 0.0, "largest_move_of_a_host_atom_Å": 0.07, "the_cell's_moment_μB": 0, "highest_filled_orbital": {"eV": -0.24, "percent_on_the_guest": 1}, "lowest_empty_orbital": {"eV": 2.07, "percent_on_the_guest": 14}}}}}, "structure": {"host": {"relaxed_in": "r²SCAN", "relaxed_by": "our DFT code", "cell": {"a": 5.668}, "sites": [["Ga", "4a", 0, 0, 0], ["As", "4c", 0.25, 0.25, 0.25]], "starting_structure": "a measured one from the Crystallography Open Database"}, "defect_in_r²SCAN": {"supercell_vectors_Å": [[-8.502, 0.0, 8.502], [0.0, 8.502, 8.502], [-8.502, 8.502, 0.0]], "the_16_nearest_atoms_from_the_guest_by_charge_Å": {"+1": [["As", -1.38, 1.39, -1.39], ["As", 1.39, 1.39, 1.39], ["As", 1.39, -1.39, -1.39], ["As", -1.39, -1.39, 1.4], ["Ga", -2.83, 0.04, 2.84], ["Ga", -2.83, -2.84, -0.03], ["Ga", -0.03, -2.84, -2.84], ["Ga", 2.84, 0.04, -2.84], ["Ga", -2.84, -0.02, -2.84], ["Ga", -2.83, 2.85, 0.03], ["Ga", 2.84, -2.84, 0.03], ["Ga", 0.03, -2.84, 2.84], ["Ga", -0.02, 2.84, 2.84], ["Ga", 2.84, 2.84, -0.03], ["Ga", 2.85, -0.03, 2.84], ["Ga", 0.03, 2.85, -2.84]]}}}, "notes": {"on all the methods": ["Charges from +1 to −1 were calculated, in a supercell of 54 atoms whose images lie 12.0 Å apart. There, at one mean-value k-point, away from Γ, VASP relaxed 21 defect structures with PBEsol, and then, with r²SCAN, the best at each charge that the defect held. A relaxation stops, often at its first step in the second functional, once it is predicted to gain under 4 meV more in the first or 8 meV in the second (16 after its first step), and that gain is counted. One that runs out of steps may have up to 50 meV left. The size correction (after Kumagai and Oba) uses a static permittivity of 13.6. Of the structures in PBEsol, 8 began from random distortions, at charges of +1 and 0. Where PBEsol left other forms near the best there, the lowest few were relaxed in r²SCAN too. Last, two in PBEsol began from the best structure of a nearby charge. That stage found no clearly lower state that is counted.", "Only the nearest neighbours are listed, so longer bonds may be left out.", "Every value leaves out spin–orbit coupling, which in r²SCAN narrows the host's gap by 0.11 eV (11%).", "The host was relaxed with its symmetry kept. On a coarser k-mesh that both codes took, VASP's gap with the supercell's PAW files differs from our DFT code's in HSE06 by −0.016 eV (−1.2%), and in DD-RSH-CAM by −0.075 eV (−4.7%). The conduction-band bottom is set by our DFT code's gap, so depths below it from VASP's cells would change by as much against VASP's own.", "DD-RSH-CAM's share of exact exchange comes from the electronic permittivity in r²SCAN, and wasn't made self-consistent. Fitted to the screening in the random-phase approximation on r²SCAN's bands, its inverse range is 1.20 Å⁻¹.", "The search can still miss a lower structure. In 91 settled defects of a random sample, twelve further random starting structures at each charge that they held lowered the least energy at some Fermi level by over 0.1 eV in 11, in r²SCAN's first supercell. The median of those falls was 0.4 eV (17% of the gap), and the largest 1.9 eV. Counting unstable charges too, 27 of 424 states fell by over 0.1 eV. This record's values include no such further random structures.", "To scale any error here, 0.1 eV is 7.4% of this crystal's gap in HSE06. The tests and other runs of ours that the methods' notes cite mostly used earlier builds of the programs."], "on r²SCAN": ["Aligned by the mean electrostatic potential, HSE06's valence-band top lies 0.17 eV below r²SCAN's, and its conduction-band bottom 0.25 eV above r²SCAN's, whose gap is 0.93 eV with the supercell's settings. Unless it is said below, a deep level stays put while those edges move, so its depth changes by that edge's shift.", "With r²SCAN, VASP also relaxed the states that are stable or nearly so in a larger supercell, of 128 atoms whose images lie 16.0 Å apart, and corrected them likewise. That changed their energies by −0.02 eV at +1. In that cell they and the perfect crystal were last relaxed with four k-points in place of one, which by itself changed their energies by up to 0.01 eV. One more state was run in that cell, but at a charge of 0 in a form that isn't r²SCAN's stable one, a carrier that was held in the first cell didn't stay localised there by our test, which can be too strict, so its energy is less sure. The results include those changes, while the structures are the first cell's. Any other charge takes the change of the nearest one that was repeated. Counting from the valence-band top, the first cell alone gave (+1/0) shallow, under 0.01 eV from the conduction-band bottom by a hydrogen-like model.", "The level (+1/0) is shallow: no deeper state of its electron was found by a search that began in PBEsol, and a hydrogen-like model with a calculated band mass of 0.072 free-electron masses binds it by under 0.01 eV. No negative state was found to be stable in the gap (though the crossing (+1/−1) lies only 0.34 eV inside the conduction band).", "At a charge of +1, it has 4 As at 2.41 Å, where Ga had 4 As at 2.45 Å.", "At a charge of −1 it or the atoms near it can rearrange, but the best such structure that was found misses being stable by 0.69 eV where it comes nearest: it has 3 As at 2.42 Å, where Ga had 4 As at 2.45 Å (of which 1 As is now 3.46 Å away), and lies 1.3 Å off the site.", "With the Fermi level less than 0.33 eV above the valence-band top its energy is below zero, so it would form until it had pushed the Fermi level back.", "The chemical potentials rest on energies at 0 K in r²SCAN, by our DFT code, of the elements, the host and any competing phases, each relaxed within its symmetry and searched for lower magnetic states in small cells. Those phases were picked from lists of known and predicted crystals by earlier calculations and learned potentials' estimates, so one may have been missed. Unmeasured cells that seem to be only the host with a little of the guest weren't counted.", "The formation energy depends only on the difference between the two chemical potentials, and other pairs may give the same.", "The potentials depend on a compound of which our lists have no measured structure. If it isn't really so stable, the defect would usually cost less."], "on HSE06": ["Our DFT code then relaxed the perfect cell and three of the defect's structures in HSE06, on the same lattice. The perfect cell's atoms hardly moved. The valence-band top is the perfect cell's highest level, moved by HSE06's step from its k-point to the true top, and the gap of 1.4 eV is HSE06's by our DFT code.", "At each structure's end our DFT code searched for a lower electronic state, with the net spin free. The atoms were held in that search, so it can miss a state that is lower only once they have moved. For the states that count it found none more than 0.03 eV lower.", "With r²SCAN, VASP also relaxed the states that are stable or nearly so in a larger supercell, of 128 atoms whose images lie 16.0 Å apart, and corrected them likewise. That changed their energies by −0.02 eV at +1. In that cell they and the perfect crystal were last relaxed with four k-points in place of one, which by itself changed their energies by up to 0.01 eV. One more state was run in that cell, but at a charge of 0 in a form that isn't r²SCAN's stable one, a carrier that was held in the first cell didn't stay localised there by our test, which can be too strict, so its energy is less sure. HSE06 wasn't run in that cell, and its energies at those charges are given the same changes. Any other charge takes the change of the nearest one that was repeated.", "As the Fermi level rises through the gap, the defect's charge goes from +1 to 0. (+1/0) is shallow: no deeper state of its electron was found, and a hydrogen-like model with a calculated band mass of 0.072 free-electron masses binds it by under 0.01 eV. No negative state was found to be stable in the gap (though the crossing (+1/−1) lies only 0.40 eV inside the conduction band).", "Counting from the valence-band top, the study from r²SCAN's energies, in the same gap, has (+1/0) shallow, under 0.01 eV from the conduction-band bottom by a hydrogen-like model.", "At a charge of +1, it has 4 As at 2.41 Å, where Ga had 4 As at 2.45 Å.", "The defect's own relaxation in HSE06 gained 0.00 eV at +1, 0.01 eV at 0 and 0.02 eV at −1.", "A shallow level's depth isn't the hybrid's own, since the model takes the mass and permittivity that the study in r²SCAN used."], "on DD-RSH-CAM": ["Our DFT code then relaxed the perfect cell and three of the defect's structures in DD-RSH-CAM, on the same lattice. The perfect cell's atoms hardly moved. The valence-band top is the perfect cell's highest level, moved by DD-RSH-CAM's step from its k-point to the true top, and the gap of 1.6 eV is DD-RSH-CAM's by our DFT code. DD-RSH-CAM's share of exact exchange falls from 100% at short range to 9% at long range, which is the inverse of the crystal's electronic permittivity, and is half way between at 0.4 Å.", "At each structure's end our DFT code searched for a lower electronic state, with the net spin free. The atoms were held in that search, so it can miss a state that is lower only once they have moved. For the states that count it found none more than 0.03 eV lower.", "With r²SCAN, VASP also relaxed the states that are stable or nearly so in a larger supercell, of 128 atoms whose images lie 16.0 Å apart, and corrected them likewise. That changed their energies by −0.02 eV at +1. In that cell they and the perfect crystal were last relaxed with four k-points in place of one, which by itself changed their energies by up to 0.01 eV. One more state was run in that cell, but at a charge of 0 in a form that isn't r²SCAN's stable one, a carrier that was held in the first cell didn't stay localised there by our test, which can be too strict, so its energy is less sure. DD-RSH-CAM wasn't run in that cell, and its energies at those charges are given the same changes. Any other charge takes the change of the nearest one that was repeated.", "As the Fermi level rises through the gap, the defect's charge goes from +1 to 0. (+1/0) is shallow: no deeper state of its electron was found, and a hydrogen-like model with a calculated band mass of 0.072 free-electron masses binds it by under 0.01 eV. No negative state was found to be stable in the gap (though the crossing (+1/−1) lies only 0.19 eV inside the conduction band).", "Counting from the valence-band top, the study from r²SCAN's energies, in HSE06's gap of 1.4 eV, has (+1/0) shallow, under 0.01 eV from the conduction-band bottom by a hydrogen-like model.", "At a charge of +1, it has 4 As at 2.39 Å, where Ga had 4 As at 2.45 Å.", "At a charge of −1 it can rearrange, but the best such structure that was found misses being stable by 0.38 eV where it comes nearest: it has 3 As at 2.41 Å, where Ga had 4 As at 2.45 Å (of which 1 As is now 3.39 Å away), and lies 1.4 Å off the site.", "The defect's own relaxation in DD-RSH-CAM gained 0.00 eV at +1, 0.01 eV at 0 and 0.03 eV at −1.", "A shallow level's depth isn't the hybrid's own, since the model takes the mass and permittivity that the study in r²SCAN used."]}, "run_times": ["HSE06 single point, with a search for lower states, in our DFT code (54 atoms): 153 s on 8 vCPUs (AMD EPYC).", "HSE06 relaxation, with a search for lower states, in our DFT code (54 atoms): 97 s on 8 vCPUs (AMD EPYC).", "HSE06 band edges of the host in our DFT code (2 atoms): 4 s on 16 vCPUs (AMD EPYC).", "HSE06 relaxation, with a search for lower states, in our DFT code, 3 runs (54 atoms): 15 to 25 s each on one H200.", "DD-RSH-CAM single point, with a search for lower states, in our DFT code (54 atoms): 197 s on 8 vCPUs (AMD EPYC).", "DD-RSH-CAM relaxation, with a search for lower states, in our DFT code (54 atoms): 93 s on 8 vCPUs (AMD EPYC).", "DD-RSH-CAM band edges of the host in our DFT code (2 atoms): 6 s on 16 vCPUs (AMD EPYC).", "DD-RSH-CAM relaxation, with a search for lower states, in our DFT code, 3 runs (54 atoms): 28 to 38 s each on one H200.", "HSE06 single point of a reference in our DFT code, 2 runs (2 to 4 atoms): 7 to 23 s each on 8 vCPUs (AMD EPYC).", "r²SCAN single point, with a search for lower states, in our DFT code, 2 runs (54 atoms): 32 to 68 s each on 8 vCPUs (AMD EPYC).", "r²SCAN single point of a reference in our DFT code, 2 runs (2 to 4 atoms): 2 to 4 s each on 8 vCPUs (AMD EPYC)."]}